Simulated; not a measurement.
{"series": "C as an interstitial at the grain boundaries of CoSi (B20)", "what_changes": "the boundary", "about": "These values are gathered from the members' own records, and the series may have further members that aren't given here. A pair of members is compared in the methods that have both. The methods disagree on it if two put it in opposite orders, each by more than any stated margin, and it's otherwise too close to tell if one is within that margin. Signs are counted likewise. A percentage is null where the mean size is within the margin. Agreement between methods doesn't show that they're right.", "quantities": [{"quantity": "segregation energy, in eV: the guest's lowest form at the boundary less its lowest in the bulk, so negative where it's bound", "methods_and_checks": ["A guest is kept to its named sort of site, in the bulk too, though it may prefer another. In our tests on 6 cases in conducting compounds, twice the area moved the lowest segregation energy by 0.03 eV on average (3% of the mean size, and at most 0.05 eV), and the change in the work of separation by 0.02 eV on average (2% of the mean size, and at most 0.03 eV). Harder searches on other potentials found a form over 0.05 eV lower, in the bulk or at the boundary, in 1 of 20 random cases, and on the faces in 1 of 20. The wider cells were of NiAl, RuAl and TiN, the searches were in those, ZrN and TaN, and neither had a silicide or an antisite. An added guest in a conducting compound has many forms. Too few measurements could be compared to pass or fail our segregation energies in conducting compounds. Against the only one, a loosely measured free energy in NiAl, r²SCAN bound the guest too strongly, by 438% of the measured size."], "members": [{"member": "(110) twin boundary"}, {"member": "Σ5 (210) twin boundary"}, {"member": "Σ3 (112) twin boundary"}, {"member": "Σ3 (111) twin boundary"}]}, {"quantity": "change in the ideal work of separation, in eV for each guest, when the boundary is parted into two free faces, with the guest in its lowest form on or just under either face", "methods_and_checks": ["A guest is kept to its named sort of site, in the bulk too, though it may prefer another. In our tests on 6 cases in conducting compounds, twice the area moved the lowest segregation energy by 0.03 eV on average (3% of the mean size, and at most 0.05 eV), and the change in the work of separation by 0.02 eV on average (2% of the mean size, and at most 0.03 eV). Harder searches on other potentials found a form over 0.05 eV lower, in the bulk or at the boundary, in 1 of 20 random cases, and on the faces in 1 of 20. The wider cells were of NiAl, RuAl and TiN, the searches were in those, ZrN and TaN, and neither had a silicide or an antisite. An added guest in a conducting compound has many forms. Too few measurements could be compared to pass or fail our changes to cohesion in conducting compounds. r²SCAN had the right sign for 0 of 2 guests that mechanical tests find to strengthen NiAl's boundaries, or for 2 of 2 with the guest left where the cut finds it. No other compound was checked."], "members": [{"member": "(110) twin boundary"}, {"member": "Σ5 (210) twin boundary"}, {"member": "Σ3 (112) twin boundary"}, {"member": "Σ3 (111) twin boundary"}]}]}